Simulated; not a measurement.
{"formula": "AgTaMoO6", "space_group": "P-31c", "property": "electric field gradients and quadrupole couplings", "method": {"name": "r²SCAN", "program": "dft", "known_error": "In our tests on 74 crystals, 83 quadrupole couplings of various elements lay typically 10% from the measured ones, and within 25% four times in five, though small ones can be far off."}, "notes": ["The gradients are for atoms at rest. Vzz is the tensor's principal value of largest size. A coupling is the size of eQVzz/h, for the isotope's tabulated quadrupole moment Q (Stone, IAEA, INDC(NDS)-0833, 2021).", "Spin–orbit coupling is left out, which can move the gradients at and beside Ta. In our tests it moved some heavy elements' by next to nothing, and Bi's in Bi₂Se₃ by over half.", "The remaining notes are on the crystal's structure and ground state.", "r²SCAN puts Cu's and Ag's filled d levels too high, so such a compound's gap is typically 0.8 to 1.5 eV too narrow, and can close."], "structure": {"cell": {"a": 5.22, "c": 9.904}, "sites": [["Ag", "2b", 0, 0, 0], ["Ta", "2c", "1/3", "2/3", 0.25], ["Mo", "2d", "2/3", "1/3", 0.25], ["O", "12i", 0.0088, 0.3844, 0.6415]], "relaxed_in": "r²SCAN", "starting_structure": "a calculated one from the Alexandria database"}, "values": {"sites": {"Ag": {"Vzz_1e21_V_per_m2": 1.37, "asymmetry": 0.0}, "Ta": {"Vzz_1e21_V_per_m2": 3.92, "asymmetry": 0.0, "isotope": "181Ta", "quadrupole_coupling_size_MHz": 301, "highest_NQR_line_MHz": 64.4}, "Mo": {"Vzz_1e21_V_per_m2": 0.36, "asymmetry": 0.0, "isotope": "95Mo", "quadrupole_coupling_size_MHz": 0.193, "highest_NQR_line_MHz": 0.058}, "O": {"Vzz_1e21_V_per_m2": 2.55, "asymmetry": 0.3, "Vzz_axis": "at 47° to its shortest bond (to Mo)", "isotope": "17O", "quadrupole_coupling_size_MHz": 1.58, "highest_NQR_line_MHz": 0.466}}}, "ground_state": {"method": "r²SCAN", "program": "dft", "energy_above_hull_meV_per_atom": 95, "magnetic_order": "none"}, "notes_on_the_results": {"notes": ["By Löwdin's projections, O's p orbital along the axis of Vzz holds 1.60 electrons, and the two across it 1.64 each on average. These counts move charge from anions to cations, so they compare only between sites with like neighbours, and to about 0.03 electron. In our tests an imbalance of under 0.2 electron followed the gradient poorly."]}, "run_times": {"this_property": ["r²SCAN single point with electric field gradients (18 atoms, 196 k-points): 11 s on 4 vCPUs (AMD EPYC).", "r²SCAN single point (18 atoms, 196 k-points): 14 s on 4 vCPUs (AMD EPYC).", "Together these used 1.7 vCPU-minutes."]}}